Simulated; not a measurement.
{"formula": "AcHF4", "space_group": "Cmcm", "property": "electric field gradients and quadrupole couplings", "method": {"name": "r²SCAN", "program": "dft", "known_error": "In our tests on 74 crystals, 83 quadrupole couplings of various elements lay typically 10% from the measured ones, and within 25% four times in five, though small ones can be far off."}, "notes": ["The gradients are for atoms at rest. Vzz is the tensor's principal value of largest size. A coupling is the size of eQVzz/h, for the isotope's tabulated quadrupole moment Q (Stone, IAEA, INDC(NDS)-0833, 2021). A site's number counts its element's sites in the structure's order.", "We haven't compared a gradient at Ac with measurement, so the known error doesn't cover it.", "Our tests had no ²H.", "The values leave out spin–orbit coupling.", "The remaining notes are on the crystal's structure and ground state.", "The gap of a halide in r²SCAN is typically 25 to 35% too narrow, by our tests.", "With spin–orbit coupling a gap in r²SCAN is usually too narrow, so it needn't be nearer the real one than the gap without."], "structure": {"cell": {"a": 4.053, "b": 12.926, "c": 7.344}, "sites": [["Ac", "4c", 0, 0.2283, 0.25], ["H", "4c", 0, 0.9558, 0.25], ["F", "4c", 0, 0.0363, 0.25], ["F", "4c", 0, 0.8588, 0.25], ["F", "8f", 0, 0.3184, 0.5532]], "relaxed_in": "r²SCAN", "starting_structure": "a calculated one from the Alexandria database"}, "values": {"sites": {"Ac": {"Vzz_1e21_V_per_m2": 17.8, "asymmetry": 0.74}, "H": {"Vzz_1e21_V_per_m2": 1.45, "asymmetry": 0.04, "Vzz_axis": "along b (towards a neighbouring F)", "isotope": "2H", "quadrupole_coupling_size_MHz": 0.1, "highest_NQR_line_MHz": 0.076}, "F1": {"Vzz_1e21_V_per_m2": 16.1, "asymmetry": 0.02}, "F2": {"Vzz_1e21_V_per_m2": 7.26, "asymmetry": 0.58}, "F3": {"Vzz_1e21_V_per_m2": -2.34, "asymmetry": 0.32}}}, "ground_state": {"method": "r²SCAN", "program": "dft", "energy_above_hull_meV_per_atom": 67, "magnetic_order": "none"}, "notes_on_the_results": {"notes": ["The remaining notes are on the crystal's structure and ground state.", "The crystal's relaxation began in space group P2_1/m with 12 atoms in the primitive cell, and ended within 0.03 Å of the higher symmetry of space group Cmcm."]}, "run_times": {"this_property": ["r²SCAN single point with electric field gradients (12 atoms, 216 k-points): 40 s on 4 vCPUs (Intel Xeon)."]}}